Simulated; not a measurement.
{"formula": "YRhGe2", "space_group": "Immm", "property": "Seebeck coefficient against doping and temperature", "of": {"carriers": "electrons"}, "method": {"name": "Boltzmann equation at a constant relaxation time, on r²SCAN's bands with spin–orbit coupling", "program": "The DFT code and BoltzTraP2 26.3.1", "known_error": "In our tests on six undoped semimetals at 300 K, it had the wrong sign in four, and missed the measured coefficients by 9 to 177 μV/K. In later tests with the DFT code on ScAs and WSi₂, whose bands overlap by over 1 eV, it had the right signs, and missed their small coefficients by up to 7 μV/K. Our only test on a doped crystal whose bands overlap by over 0.1 eV in r²SCAN was Cu₃SbSe₄, which is really a semiconductor, and there it missed measured coefficients by up to 340 μV/K."}, "notes": ["Each mass is that of one parabolic band with as many electrons and the same conductivity or Seebeck coefficient. Those are of the electrons alone, and count the undoped crystal's own among them.", "The values without an axis are for grains of all orientations side by side.", "While one sign of carrier conducts, the coefficient depends on how the relaxation time changes with energy, and not on its length. The second set of values has scattering in proportion to the density of states, which in doped crystals missed measurements by more, nearly always falling short, and sometimes had the wrong sign. Among undoped semimetals it had the measured sign in CoSi, NbP, NbAs, TaAs and ScAs, but on r²SCAN's bands not in Fe₂VAl.", "Doping only moves the Fermi level in the static crystal's bands, which is crude at 10²¹ per cm³. Phonon drag and polarons are left out, and whether the crystal can be so doped or so heated isn't calculated."], "caution": "Some of these results are doubtful; see the notes after them.", "values": {"net_doping_per_cm3": [1e+18, 1e+19, 1e+20, 1e+21], "seebeck_coefficient_microvolt_per_K": {"300 K": [-3, -3, -3, -4], "600 K": [-5, -5, -6, -7], "900 K": [-7, -7, -7, -9]}, "seebeck_coefficient_with_scattering_by_density_of_states_microvolt_per_K": {"300 K": [0, 0, 1, 9], "600 K": [-1, -1, 0, 7], "900 K": [-5, -5, -5, 1]}, "seebeck_coefficient_by_axis_microvolt_per_K": {"a": {"300 K": [2, 2, 2, 2], "600 K": [3, 3, 3, 3], "900 K": [2, 2, 3, 3]}, "b": {"300 K": [-25, -25, -24, -23], "600 K": [-41, -41, -42, -42], "900 K": [-44, -44, -45, -48]}, "c": {"300 K": [-15, -15, -16, -15], "600 K": [-18, -18, -19, -21], "900 K": [-22, -22, -23, -27]}}, "conductivity_over_relaxation_time_1e18_per_ohm_m_s": {"300 K": [210, 210, 210, 220], "600 K": [210, 210, 210, 220], "900 K": [210, 210, 210, 220]}, "conductivity_over_relaxation_time_by_axis_1e18_per_ohm_m_s": {"a": {"300 K": [460, 460, 460, 450], "600 K": [460, 460, 460, 450], "900 K": [460, 460, 460, 450]}, "b": {"300 K": [70, 70, 72, 87], "600 K": [72, 72, 73, 89], "900 K": [77, 77, 78, 91]}, "c": {"300 K": [89, 89, 90, 110], "600 K": [93, 93, 94, 100], "900 K": [97, 97, 98, 100]}}, "undoped_seebeck_coefficient_microvolt_per_K": {"300 K": -3, "600 K": -5, "900 K": -7}, "undoped_seebeck_coefficient_with_scattering_by_density_of_states_microvolt_per_K": {"300 K": 0, "600 K": -1, "900 K": -5}, "undoped_seebeck_coefficient_by_axis_microvolt_per_K": {"a": {"300 K": 2, "600 K": 3, "900 K": 2}, "b": {"300 K": -25, "600 K": -41, "900 K": -44}, "c": {"300 K": -15, "600 K": -18, "900 K": -22}}, "undoped_conductivity_over_relaxation_time_1e18_per_ohm_m_s": {"300 K": 210, "600 K": 210, "900 K": 210}, "undoped_conductivity_over_relaxation_time_by_axis_1e18_per_ohm_m_s": {"a": {"300 K": 460, "600 K": 460, "900 K": 460}, "b": {"300 K": 70, "600 K": 72, "900 K": 77}, "c": {"300 K": 89, "600 K": 93, "900 K": 97}}, "undoped_carriers_of_each_sign_per_cm3": {"300 K": 4.9e+21, "600 K": 4.9e+21, "900 K": 4.9e+21}, "fermi_level_above_the_conduction_band_bottom_eV": {"300 K": [0.7, 0.71, 0.71, 0.78], "600 K": [0.7, 0.7, 0.71, 0.77], "900 K": [0.7, 0.7, 0.71, 0.77]}, "conductivity_mass_in_electron_masses": {"300 K": [1.7, 1.7, 1.7, 1.7], "600 K": [1.7, 1.7, 1.7, 1.7], "900 K": [1.6, 1.6, 1.6, 1.6]}, "seebeck_mass_in_electron_masses": {"300 K": [0.6, 0.6, 0.61, 0.95], "600 K": [0.87, 0.87, 0.88, 1.1], "900 K": [1.0, 1.0, 1.0, 1.2]}, "highest_power_factor_over_relaxation_time_1e10_W_per_m_K2_s": {"300 K": 0.32, "600 K": 1.0, "900 K": 1.7}, "doping_at_that_power_factor_per_cm3": {"300 K": 9e+20, "600 K": 1e+21, "900 K": 1e+21}, "seebeck_coefficient_at_that_power_factor_microvolt_per_K": {"300 K": -4, "600 K": -7, "900 K": -9}, "overlap_of_these_bands_eV": 1.8}, "structure": {"cell": {"a": 4.271, "b": 8.854, "c": 15.916}, "sites": [["Y", "4g", 0, 0.2364, 0], ["Y", "4i", 0, 0, 0.206], ["Rh", "8l", 0, 0.2481, 0.3534], ["Ge", "4i", 0, 0, 0.4214], ["Ge", "4j", 0.5, 0, 0.0773], ["Ge", "8l", 0, 0.3464, 0.1983]], "relaxed_in": "r²SCAN", "starting_structure": "a calculated one from the Open Quantum Materials Database"}, "ground_state": {"method": "r²SCAN", "program": "dft", "energy_above_hull_meV_per_atom": 0, "magnetic_order": "none"}, "notes_on_the_results": {"notes": ["The undoped crystal's own electrons and holes change the coefficient by 10 μV/K or more up to 10²¹ per cm³ at 300 K, up to 10²¹ at 600 K and up to 10²¹ at 900 K, and the second set's often at heavier doping and lower temperature too. Those values hang on the overlap, and on giving electrons and holes the same relaxation time.", "The bands have an overlap of 1.80 eV, against an overlap of 1.85 eV without spin–orbit coupling. A narrow gap or an overlap can change much with the method, and these results with it.", "Within 0.3 eV of their bottom, the conduction bands have minima at a point near k = (0.49, 0.22, 0.15) (4 valleys) and at a point near k = (0.52, 0, 0) (2 valleys, 0.24 eV higher). Here k is in the reciprocal axes of the conventional cell. Valleys with a barrier of under 15 meV between them count as one.", "BoltzTraP2 interpolated the bands from 717 k-points that symmetry leaves distinct, and misses further points in and around the overlap by about 9 meV.", "If the real crystal has a gap, even HSE06 may leave it too narrow or closed, since the structure was relaxed without one, which can move the bonds that set it.", "The undoped values hang on the overlap, and the coefficient above all on the assumption that electrons and holes have the same relaxation time.", "The highest power factor is sought among the dopings of 10¹⁷ to 10²¹ per cm³ that give the coefficient the carriers' own sign, and leave the Fermi level within 0.5 eV of the overlap. At 600 and 900 K it is still rising at one of those limits. At 300, 600 and 900 K its coefficient is under 100 μV/K in size, so the carriers' own conduction of heat would leave a poor thermoelectric.", "The remaining notes are on the crystal's structure and ground state.", "Learned potentials relaxed some other structures of this formula and put them higher, and DFT didn't calculate them, so one may still be lower."]}, "run_times": {"this_property": ["r²SCAN+SOC single point with band energies, 7 runs (16 atoms, 192 k-points): from 57 s (bands at 30 k-points) to 2.8 min (bands at 131 k-points) on 16 vCPUs (AMD EPYC), summing to 13 min.", "BoltzTraP2, band interpolation and Boltzmann transport (16 atoms, 20 bands, 717 irreducible k-points): 18 s on 4 vCPUs (AMD EPYC).", "BoltzTraP2, band interpolation and search for valleys (16 atoms, 20 bands, 717 irreducible k-points): 10 s on 4 vCPUs (AMD EPYC).", "Together these used 3.6 vCPU-hours."]}}